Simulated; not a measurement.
{"formula": "Y3GeN", "space_group": "Cmcm", "property": "phonon-limited electrical resistivity", "method": {"name": "An attempt at harmonic phonons and their coupling to the electrons by linear response in r²SCAN, without spin–orbit coupling, and then at the Boltzmann equation, whose result our own script scales to the converged plasma energy", "program": "dft", "known_error": "In our tests it gave 0.35 to 1.6 times the measured resistivities of 37 compounds, and typically 0.85 times."}, "notes": ["By Drude's formula, the resistivity is scaled from the plasma energy on the Fermi surface's mesh to the converged one. The mean free path isn't scaled, and its change with the mesh isn't given. With an eighth of the points on the mesh for the Fermi surface, the resistivity comes out within 1%, and the wire's differs by under 1%. The full mesh's density of states is within 3% of the converged one. The phonons' own mesh wasn't refined. At q = (0, 0, 0.5), q = (0, 1, 0), q = (0.5, 0.5, 0) and q = (0.5, 0.5, 0.5) in the reciprocal axes of the cell that is given, where a distortion would double the primitive cell, the phonons are merely interpolated, so an instability there could be missed.", "The remaining notes are on the crystal's structure and ground state.", "r²SCAN can give a metal moments that are too large, or that the real one lacks, and can choose the wrong order."], "caution": "Some of these results are doubtful; see the notes after them.", "values": {"resistivity_300K_microohm_cm": null}, "structure": {"cell": {"a": 3.686, "b": 12.265, "c": 9.323}, "sites": [["Y", "4c", 0, 0.0562, 0.25], ["Y", "8f", 0, 0.3731, 0.0519], ["Ge", "4c", 0, 0.7462, 0.25], ["N", "4a", 0, 0, 0]], "relaxed_in": "r²SCAN", "starting_structure": "a calculated one from the Alexandria database"}, "ground_state": {"method": "r²SCAN", "program": "dft", "energy_above_hull_meV_per_atom": 81, "magnetic_order": "antiferromagnetic"}, "notes_on_the_results": {"notes": ["No value is given. The ground state has moments, which a run in PBEsol didn't keep, and this calculation is of the crystal without them.", "The run's numbers follow all the same. They may be far off.", "The DFT code relaxed the crystal again in r²SCAN, where its volume is 0.8% larger. Linear response gave its harmonic phonons and their coupling to the electrons, on a mesh that stands for a supercell 11 Å wide. The electrons' smearing of 0.4 eV, with which the phonons were calculated, can hide a weak charge-density wave. For the sums over the Fermi surface, the phonons and their coupling were interpolated onto a much denser mesh.", "By the Boltzmann equation, phonons give a perfect crystal 108 μΩ cm at 300 K, as the inverse of its mean conductivity. It is 51.5 along a, 161 along b and 495 along c.", "Carriers, in r²SCAN: a plasma energy of 2.98 eV, 0.78 states per eV per atom at the Fermi level, and a root mean square speed of 0.30 × 10⁶ m/s. The plasma energy is a root mean square over directions. It is 4.51 along a, 2.20 along b and 1.21 along c. The density of states is averaged over much less than 0.1 eV, and a mean over that range differs from it.", "Scattering: λ = 0.58, and λ_tr = 0.87 with each collision counted by how much it turns the current. Half of λ_tr comes from phonons under 13.2 meV. The lifetime, by Drude's formula, is 5.08 fs.", "In μΩ cm, the resistivity is 1207 λ_tr over the square of the plasma energy in eV, times 0.96 for how fully 300 K excites the phonons, and times 0.96 for the rest: the current favours the states that scatter least, and the bands change within kT of the Fermi level. With only the temperature and the phonons' excitation changed, as in Ziman's formula, it rises by 0.359% per K at 300 K, and falls to 19.0 μΩ cm at 77 K, where that formula errs high. Half of the resistivity at 77 K comes from phonons under 12.3 meV.", "The mean free path, weighted by the current, is 2.28 nm. That is so short that a real crystal's resistivity would begin to saturate, below this value. A square wire 8 nm wide along a, the best of three directions at right angles, would have 57.2 μΩ cm, if its walls scatter every electron diffusely. Wires in other directions may differ: in our two tests on cubic metals, they gave up to 7% more in NiAl, and about twice as much in ReO₃."]}, "run_times": {"this_property": ["r²SCAN single point, 2 runs (10 atoms): 11 s (40 k-points) and 21 s (432 k-points) on 4 vCPUs (Intel Xeon).", "r²SCAN relaxation (10 atoms, 180 k-points, 5 steps): 10 s on 16 vCPUs (Intel Xeon).", "r²SCAN DFPT electron–phonon coupling with its ground state, Boltzmann resistivity and Eliashberg equations (10 atoms, 162 k-points, 6-point q-mesh, 3,072-point fine k- and q-mesh): 41 min on 60 vCPUs (AMD EPYC).", "Together these used 41 vCPU-hours."]}}